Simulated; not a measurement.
{"formula": "Rb2InGaBr6", "space_group": "Fm-3m", "property": "spin–orbit splittings at the band edges", "method": {"name": "r²SCAN with spin–orbit coupling", "program": "dft", "known_error": "In our tests on 11 semiconductors with no atom heavier than tellurium, r²SCAN's split-off energies were typically 5% under the measured ones (in Carrier and Wei, arXiv:cond-mat/0403409), while its gaps are usually too narrow, and its spin splittings have had only one test against measurement (Sakano et al., arXiv:1205.3005)."}, "notes": ["The bands, and so the gap, were made self-consistent with spin–orbit coupling, with no atom moved.", "The crystal has an inversion, which with time reversal keeps every level twofold, so no band's spins are split."], "caution": "The crystal's structure or ground state is in some doubt; see the notes after the results.", "values": {"r²SCAN_gap_without_the_coupling_eV": 0.89, "r²SCAN_gap_with_the_coupling_eV": 0.9, "valence_top_at": "X", "conduction_bottom_at": "L", "valence_spin_splitting_meV": 0, "valence_spin_splitting_coefficient_α_eV_Å": 0, "conduction_spin_splitting_meV": 0, "conduction_spin_splitting_coefficient_α_eV_Å": 0}, "structure": {"cell": {"a": 11.078}, "sites": [["Rb", "8c", 0.25, 0.25, 0.25], ["In", "4a", 0, 0, 0], ["Ga", "4b", 0.5, 0.5, 0.5], ["Br", "24e", 0.2422, 0, 0]], "relaxed_in": "r²SCAN+rVV10", "starting_structure": "a calculated one from the Open Quantum Materials Database"}, "ground_state": {"method": "r²SCAN+rVV10", "program": "dft", "energy_above_hull_meV_per_atom": 76, "magnetic_order": "none"}, "notes_on_the_results": {"notes": ["Without the coupling, neither edge is a threefold level that lies clear of the other bands, so no split-off energy is given.", "The remaining notes are on the crystal's structure and ground state.", "At its size, the gap in r²SCAN+rVV10 is typically 20 to 40% too narrow, by our tests, and can be under half the real one."]}, "run_times": {"this_property": ["r²SCAN single point, 2 runs (10 atoms): 6 s (3×3×3 k-mesh) and 8 s (5×5×5 k-mesh) on 4 vCPUs (Intel Xeon).", "r²SCAN single point with band energies, 3 runs (10 atoms, 3×3×3 k-mesh): from 8 s (bands at 15 k-points) to 22 s (bands at 22 k-points) on 4 vCPUs (Intel Xeon), summing to 43 s.", "r²SCAN+SOC single point with band energies (10 atoms, 3×3×3 k-mesh, with a search for the band edges over many further k-points): 8 s on 16 vCPUs (Intel Xeon).", "Together these used 5.9 vCPU-minutes."]}}